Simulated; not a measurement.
{"formula": "NbPd14Ag", "space_group": "P4/mmm", "property": "relaxed structure and formation energy", "method": {"name": "r²SCAN", "program": "dft", "known_error": "On alloys and other crystals with few anions or none in our tests, it missed measured formation enthalpies by 0.05 eV per atom and volumes by 1.5% on average. Its competing phases and elements may have used any of our builds. Put on one zero, their energies agreed within 0.13 meV per atom in nine of ten, but about one magnetic run in fifty ended in another state."}, "notes": ["A learned potential took the relaxation's first steps, and DFT finished it. No distortion of lower symmetry was looked for, except any that an order of spins or orbitals brings, so the crystal may be unstable against one.", "The hull is built from a list of measured and predicted phases of these elements, in the same method. Most of those were relaxed by a learned potential and then loosely by DFT, which in a few left the potential's cell as it was.", "In our tests the cohesive energies of 22 transition metals missed by 0.4 eV per atom on average, and a compound carries its elements' errors in proportion.", "The states at the Fermi level are averaged over about 0.1 eV.", "A label such as Pd1 counts that element's sites, in the structure's order.", "The formation energy is relative to bcc Nb, fcc Pd (ferromagnetic in r²SCAN, unlike the real metal; the moments lower that metal by about 10 meV per Pd atom) and fcc Ag.", "Our list of phases has no other structure of this formula, so none was compared."], "structure": {"cell": {"a": 5.607, "c": 7.713}, "sites": [["Nb", "1a", 0, 0, 0], ["Pd", "1b", 0, 0, 0.5], ["Pd", "1d", 0.5, 0.5, 0.5], ["Pd", "2e", 0, 0.5, 0.5], ["Pd", "2f", 0, 0.5, 0], ["Pd", "8r", 0.2454, 0.2454, 0.2467], ["Ag", "1c", 0.5, 0.5, 0]], "relaxed_in": "r²SCAN", "before_relaxation": {"source": "a calculated one from the Alexandria database", "space_group": "P4/mmm", "cell": {"a": 5.668, "c": 7.787}, "sites": [["Nb", "1a", 0, 0, 0], ["Pd", "1b", 0, 0, 0.5], ["Pd", "1d", 0.5, 0.5, 0.5], ["Pd", "2e", 0, 0.5, 0.5], ["Pd", "2f", 0, 0.5, 0], ["Pd", "8r", 0.2454, 0.2454, 0.2472], ["Ag", "1c", 0.5, 0.5, 0]]}}, "values": {"formation_energy_eV_per_atom": -0.151, "energy_above_hull_meV_per_atom": 27, "cohesive_energy_eV_per_atom": 4.32, "band_gap_eV": 0.0, "states_at_fermi_level_per_eV_per_atom": 0.82, "unenhanced_sommerfeld_coefficient_mJ_per_K2_per_mol_of_atoms": 1.93, "density_g_per_cm3": 11.58, "volume_Å3_per_atom": 15.16, "magnetic_order": "none", "dimensions_of_bonding": 3, "is_polar": false, "nearest_neighbours_Å": {"Nb–Pd": 2.72, "Pd–Pd": 2.75, "Pd–Ag": 2.77}, "neighbours": {"Nb": "12 Pd (8 at 2.72 and 4 at 2.80 Å) [cuboctahedron]", "Pd1 and Pd3": "12 Pd at 2.76 to 2.80 Å [cuboctahedron]", "Pd2": "12 Pd (4 at 2.80 and 8 at 2.81 Å) [cuboctahedron]", "Pd4": "8 Pd at 2.75 Å, 2 Nb at 2.80 Å and 2 Ag at 2.80 Å [cuboctahedron]", "Pd5": "1 Nb at 2.72 Å, 10 Pd at 2.75 to 2.86 Å and 1 Ag at 2.77 Å [cuboctahedron]", "Ag": "12 Pd (8 at 2.77 and 4 at 2.80 Å) [cuboctahedron]"}, "shortest_distances_of_other_pairs_Å": {"Nb–Ag": 3.97}, "lowest_mixture_of_other_formulas": [{"formula": "NbPd8", "space_group": "I4/mmm", "share_of_atoms": 0.562, "formation_energy_eV_per_atom": -0.299, "structure_is_from": "OQMD"}, {"formula": "Pd", "share_of_atoms": 0.312}, {"formula": "PdAg", "space_group": "R-3m", "share_of_atoms": 0.125, "formation_energy_eV_per_atom": -0.076, "structure_is_from": "the Materials Project"}], "energy_above_that_mixture_meV_per_atom": 27}, "notes_on_the_results": {"notes": ["No lower state came from starting with parallel or opposed spins."]}, "run_times": {"relaxation_and_ground_state": ["The learned potential PET-MAD, first guess at the structure, which DFT may not use (16 atoms): 9 s on 4 vCPUs (AMD EPYC).", "r²SCAN single point, 9 runs (16 atoms): from 13 s (150 k-points, light settings) to 29 s (150 k-points, spin-polarised, light settings) on 4 vCPUs (Intel Xeon), summing to 3.5 min.", "r²SCAN single point, 3 runs (16 atoms): from 19 s (150 k-points, spin-polarised, light settings) to 53 s (864 k-points) on 16 vCPUs (Intel Xeon), summing to 2.1 min.", "r²SCAN relaxation, 2 runs (16 atoms): 9 s (150 k-points, 6 steps) and 25 s (864 k-points, 4 steps) on 16 vCPUs (Intel Xeon).", "r²SCAN single point with band energies (16 atoms, 245 k-points, bands at 100 k-points): 18 s on 16 vCPUs (Intel Xeon).", "Together these used 62 vCPU-minutes."]}}